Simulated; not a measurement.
{"series": "A radical breaks one of a surface atom's bonds (the etchant: F; the surface: Ge(100)-(2×1), with one H on each dimer atom; the site: 1; the atom's end groups: F; the atom's bonds to the solid: 3; the atom that the radical attacks: the reacting one; the kind of bond: one to the solid)", "what_changes": "the bond", "about": "These values are gathered from the members' own records, and the series may have further members that aren't given here. A pair of members is compared in the methods that have both. The methods disagree on it if two put it in opposite orders, each by more than any stated margin, and it's otherwise too close to tell if one is within that margin. Signs are counted likewise. A percentage is null where the mean size is within the margin. Agreement between methods doesn't show that they're right.", "quantities": [{"quantity": "the reaction energy, in eV", "methods_and_checks": [{"for": ["to *Ge (a back bond)"], "about": "Plane-wave PAW DFT on slabs in the DFT code, with no zero-point terms. A learned potential proposed the structures, r²SCAN+rVV10 converged them, and any other method is a single point on those. For five abstractions of H from silanes and germane by H or Br atoms in the gas, whose measured activation energies are 0.03 to 0.22 eV, r²SCAN+rVV10 and HSE06-D3(BJ) gave no barrier, and CCSD(T) on r²SCAN+rVV10's paths was 67% too low, so all missed our mark. The highest step of one atom's removal didn't predict the measured activation energies of eight whole etches of Si and SiO₂, and missed our mark. Three of those, all by halogens or their atoms, had a stage for which no path to a stable product was found, and the other five were off by 0.8 eV on average (about 80%). RPBE has no dispersion term, so can put a state that dispersion binds, as it does a large adsorbed molecule, far too high. The methods' agreement is therefore also counted without it."}, {"for": ["to *GeH (a dimer bond)"], "about": "Plane-wave PAW DFT on slabs in the DFT code, with no zero-point terms. A learned potential proposed the structures, r²SCAN+rVV10 converged them, and any other method is a single point on those. For five abstractions of H from silanes and germane by H or Br atoms in the gas, whose measured activation energies are 0.03 to 0.22 eV, r²SCAN+rVV10 and HSE06-D3(BJ) gave no barrier, and CCSD(T) on r²SCAN+rVV10's paths was 67% too low, so all missed our mark. The highest step of one atom's removal didn't predict the measured activation energies of eight whole etches of Si and SiO₂, and missed our mark. Three of those, all by halogens or their atoms, had a stage for which no path to a stable product was found, and the other five were off by 0.8 eV on average (about 80%). RPBE has no dispersion term, so can put a state that dispersion binds, as it does a large adsorbed molecule, far too high. The methods' agreement is therefore also counted without it. A value “on a cluster” is a hybrid's on the slab, corrected to the named method on a cluster that is cut from it, and so isn't independent of that hybrid's."}], "members": [{"member": "to *Ge (a back bond)", "note": "Its own record lists a doubt. One of its states has partly filled levels, and so no true spin state. It's to the lowest product found.", "r²SCAN+rVV10": -3.17, "HSE06-D3(BJ)": -2.89, "rev-vdW-DF2": -3.47, "RPBE": -2.99}, {"member": "to *GeH (a dimer bond)", "note": "Its own record lists a doubt. One of its states has partly filled levels, and so no true spin state.", "r²SCAN+rVV10": -3.4, "HSE06-D3(BJ)": -3.18, "rev-vdW-DF2": -3.54, "RPBE": -3.08, "ωB97M-V on a cluster": -3.34}], "agreement": {"margin": 0.03, "all methods but RPBE and ωB97M-V on a cluster": {"on_each_member's_sign": {"agree": 2, "disagree": 0}, "on_each_pair's_order": {"agree": 1, "disagree": 0}}, "all methods": {"on_each_member's_sign": {"agree": 2, "disagree": 0}, "on_each_pair's_order": {"agree": 1, "disagree": 0}}, "HSE06-D3(BJ) against r²SCAN+rVV10": {"on_each_member's_sign": {"agree": 2, "disagree": 0}, "on_each_pair's_order": {"agree": 1, "disagree": 0}, "mean_difference": 0.25, "mean_absolute_difference_as_percent_of_the_mean_size": 7.6, "mean_absolute_difference_in_changes_between_members_as_percent_of_their_mean_size": 26.1}, "rev-vdW-DF2 against r²SCAN+rVV10": {"on_each_member's_sign": {"agree": 2, "disagree": 0}, "on_each_pair's_order": {"agree": 1, "disagree": 0}, "mean_difference": -0.22, "mean_absolute_difference_as_percent_of_the_mean_size": 6.7, "mean_absolute_difference_in_changes_between_members_as_percent_of_their_mean_size": 69.6}, "RPBE against r²SCAN+rVV10": {"on_each_member's_sign": {"agree": 2, "disagree": 0}, "on_each_pair's_order": {"agree": 1, "disagree": 0}, "mean_difference": 0.25, "mean_absolute_difference_as_percent_of_the_mean_size": 7.6, "mean_absolute_difference_in_changes_between_members_as_percent_of_their_mean_size": 60.9}}}]}